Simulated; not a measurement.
{"formula": "EuIBr", "space_group": "Pnma", "property": "electronic permittivity and Born charges", "method": {"name": "HSE06 perturbation theory, with the ions held, on the structure from r²SCAN+rVV10, in its magnetic order", "program": "dft", "known_error": "In our tests of HSE06 on 15 magnetic insulators, beside four in which it gave no value or didn't finish, the electronic permittivity was typically 6% from the measured one, and no crystal's mean error was much over 10%, except in two compounds of Eu, whose values were 20 and 51% too high."}, "notes": ["The indices and the reflectance, at normal incidence, hold well below the gap and above the vibrations, and the polarisability is by Clausius and Mossotti's relation. A single permittivity is a mean over directions, and the single index and the reflectance follow from the mean electronic permittivity. The principal indices are listed lowest first, and the birefringence is their spread.", "Tensors have x along a and y in the plane of a and b, and a Born tensor is that of the atom at its site's listed position, with a row for each direction of the field.", "The structure's stability wasn't tested in HSE06.", "The values leave out spin–orbit coupling.", "The remaining notes are on the crystal's structure and ground state.", "r²SCAN can make the volume of a compound of divalent Eu 5% too small.", "r²SCAN puts europium's filled 4f states too high, so the real gap may be much wider than r²SCAN's.", "With spin–orbit coupling a gap in r²SCAN+rVV10 is usually too narrow, so it needn't be nearer the real one than the gap without.", "r²SCAN+rVV10 can choose the wrong magnetic order, or give one to a crystal that really has none."], "caution": "Some of these results are doubtful; see the notes after them.", "structure": {"cell": {"a": 8.339, "b": 4.743, "c": 9.686}, "sites": [["Eu", "4c", 0.2265, 0.25, 0.1291], ["I", "4c", 0.4734, 0.25, 0.8327], ["Br", "4c", 0.3554, 0.25, 0.4356]], "relaxed_in": "r²SCAN+rVV10", "starting_structure": "a measured one from the Crystallography Open Database"}, "values": {"electronic_permittivity": 4.37, "refractive_index": 2.09, "principal_refractive_indices": [2.088, 2.09, 2.093], "birefringence": 0.005, "reflectance_below_the_gap": 0.125, "electronic_polarisability_Å3_per_formula_unit": 12.1, "electronic_permittivity_tensor": [[4.36, 0, 0], [0, 4.38, 0], [0, 0, 4.37]], "born_charges_e": [{"site": "Eu", "mean": 2.72, "tensor": [[2.71, 0, -0.03], [0, 2.75, 0], [0.03, 0, 2.72]]}, {"site": "I", "mean": -1.31, "tensor": [[-1.37, 0, -0.13], [0, -1.43, 0], [-0.16, 0, -1.13]]}, {"site": "Br", "mean": -1.41, "tensor": [[-1.34, 0, 0.1], [0, -1.31, 0], [0.12, 0, -1.59]]}]}, "ground_state": {"method": "r²SCAN+rVV10", "program": "dft", "energy_above_hull_meV_per_atom": 0, "magnetic_order": "ferromagnetic"}, "notes_on_the_results": {"notes": ["Where the gap without exact exchange is narrow or closed, as it is here, HSE06's electronic permittivity can be far off."]}, "run_times": {"this_property": ["HSE06 single point (12 atoms, 24 k-points, spin-polarised): 80 s on 16 vCPUs (AMD EPYC).", "HSE06 DFPT permittivity and Born charges with their ground state (12 atoms, 24 k-points, further k-points of its own for the field's response, spin-polarised): 8.3 min on 32 vCPUs (AMD EPYC).", "Together these used 4.8 vCPU-hours."]}}